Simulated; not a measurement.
{"formula": "Rb2TcBr4Cl2", "space_group": "I4/mmm", "property": "orbital make-up of the electronic states", "method": {"name": "r²SCAN+rVV10, with Löwdin's projections of the states", "program": "our DFT code", "known_error": "In our tests on 61 crystals, our DFT code and VASP agreed within 0.05 eV on a centre and 1 point on a share nine times in ten, but another choice of orbitals often changes a share by 10 to 60% of itself, and typically moves a centre by 0.1 eV, or by 0.3 for an early metal's d and 0.7 for a metal's p."}, "notes": ["Our DFT code projects the states on free atoms' orbitals, made orthogonal by Löwdin's method, and our own script averages over energy, so counts and shares are approximate.", "A shell's centre is the mean energy of the middle 80% of its filled states, over all its element's atoms, and its marks are the means around their 10% and 90% points. Its count includes its share of the bonds, so a formally empty shell has one too.", "Energies are from the valence-band top, and states are counted down to −12 eV, or −17 for Rb 4p, Br 4p and Cl 3p. A shell may have gaps between its marks, so its centre is a mean and needn't be a level. Weight in a distant band can pull a mark far out, and the centre too.", "The shares of the highest filled and the lowest empty state are means over any states that are degenerate with them. Those within 0.3 eV can differ, since a flatter band nearby can outweigh that state.", "The rest of the states lies in shells that aren't named, such as most elements' outer s, or in no orbital, as between the atoms. Most metals' empty p shells aren't projected on, so their neighbours' counts and shares take in part of that weight.", "These states are calculated without spin–orbit coupling, which would split Br 4p and Rb 4p.", "The remaining notes are on the crystal's structure and ground state.", "Without a U, the gap in r²SCAN+rVV10 of a compound with moments on an open d shell can be several times too narrow.", "r²SCAN+rVV10 can choose the wrong magnetic order, or give one to a crystal that really has none."], "values": {"filled_shells": {"Rb 4p": {"electrons_per_atom": 6.0, "centre_eV": -9.28, "lower_mark_eV": -9.3, "upper_mark_eV": -9.2}, "Tc 4d": {"electrons_per_atom": 5.2, "centre_eV": -2.71, "lower_mark_eV": -3.9, "upper_mark_eV": -0.3}, "Br 4p": {"electrons_per_atom": 5.4, "centre_eV": -1.63, "lower_mark_eV": -3.5, "upper_mark_eV": -0.4}, "Cl 3p": {"electrons_per_atom": 5.5, "centre_eV": -2.17, "lower_mark_eV": -4.0, "upper_mark_eV": -0.6}}, "shares_within_0.3_eV_of_the_valence_band_top_percent": {"Br 4p": 59, "Tc 4d": 30, "Cl 3p": 10, "the rest": 1}, "shares_within_0.3_eV_of_the_conduction_band_bottom_percent": {"Tc 4d": 78, "Br 4p": 12, "Cl 3p": 7, "the rest": 3}, "shares_of_the_highest_filled_state_percent": {"Br 4p": 100}, "shares_of_the_lowest_empty_state_percent": {"Tc 4d": 81, "Cl 3p": 9, "Br 4p": 5, "the rest": 5}}, "structure": {"cell": {"a": 7.281, "c": 10.128}, "sites": [["Rb", "4d", 0, 0.5, 0.25], ["Tc", "2a", 0, 0, 0], ["Br", "8h", 0.2447, 0.2447, 0], ["Cl", "4e", 0, 0, 0.2331]], "relaxed_in": "r²SCAN+rVV10", "starting_structure": "a calculated one, made by putting other elements into a structure from the Materials Project or the Crystallography Open Database and relaxing it with the learned potential PET-OMat"}, "ground_state": {"method": "r²SCAN+rVV10", "program": "our DFT code", "energy_above_hull_meV_per_atom": 4, "magnetic_order": "antiferromagnetic"}, "notes_on_the_results": {"notes": ["The highest energy at which Rb 4p holds most of the states is −9.20 eV, and the next band begins 4.70 eV above that."]}, "run_times": {"this_property": ["Our DFT code, r²SCAN+rVV10 single point with density of states (18 atoms, 48 k-points, 384-point k-mesh for the density of states, spin-polarised): 62 s on 16 vCPUs (Intel Xeon)."]}}